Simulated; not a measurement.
{"fragment": "Ta(CH3)2(NH3)Cl2", "formula": "TaC2H9NCl2", "face": "ε-TaN(10-11)", "about": "Part of a network of reactions for the thermal atomic layer deposition of TaN on itself. The slab was cut from the crystal at rev-vdW-DF2's lattice (a = 5.210, c = 2.913 Å), and is 9.2 Å thick, with its lowest 58% of atoms held and N outermost. In rev-vdW-DF2 it had the lowest surface energy of 12 endings with the film's own formula, of 4 low-index faces that aren't polar, each in its smallest cell. In rev-vdW-DF2's tests of this slab with Cl, CO and an adatom, a finer k-mesh than the energies' moved an energy of adsorption by up to 0.02 eV (0.7%), a wider cell (where the site was the same) by 0.006 eV (0.3%), and more held layers by 0.03 eV (1.1%), where the percentages are of those energies' mean size. Vibrations are taken on a rigid slab, so by the reduced mass the stretch of a bond to one of its N, other than H's, can be a quarter or more too low. The film is taken to be this form of the crystal, though it may grow in another, or be amorphous.", "method": "Plane-wave PAW DFT. rev-vdW-DF2 made the structures and vibrations, from starts that learned potentials proposed, and r²SCAN+rVV10, optB88-vdW and RPBE are single points on those structures. optB88-vdW is close kin to rev-vdW-DF2, so their agreement shows little, and RPBE has no dispersion, so it binds large fragments too weakly. A star marks what is adsorbed. Each fragment is alone in its cell on a clean face, where a film that grows is crowded and rough. Energies are electronic, with no zero-point energy unless they say so. The slab is Ta48N48, with its lowest 56 atoms held, in a cell of 1.12 nm² by 27.5 Å, with a dipole correction. Its k-mesh is 2×2 shifted for structures and 3×3 shifted for energies, which are extrapolated from a Gaussian smearing of 0.2 eV. Each energy had a search for lower electronic states. rev-vdW-DF2's also tested for a magnet, and the other methods have spin only where it found one. Free molecules and solids were relaxed in rev-vdW-DF2 too, in cells and meshes of their own, and each method has one cutoff for them and the slab. Atoms count as bonded within 1.22 times the sum of their covalent radii plus 0.1 Å, and hollows of different stacking aren't told apart. Wavenumbers are with the slab held still, so by the reduced mass the stretch of a bond to one of its atoms is too low, by up to about half where that atom is much the lighter.", "search": "The learned potential PET-MAD relaxed 112 starts, which were made by docking it at random sites. It then tried 96 changes to the lowest. Another learned potential relaxed 144 more starts. DFT relaxed 5 of the proposed structures.", "known_errors": ["Against 9 binding energies of H, O and small molecules on Ru, Rh and Ir, derived from measurements, the mean absolute error was 0.33 eV (29% of the mean size) in rev-vdW-DF2, 0.49 (43%) in r²SCAN+rVV10, 0.33 (29%) in optB88-vdW and 0.29 (25%) in RPBE. In rev-vdW-DF2, all of them were too strong. RPBE's error is mostly that of NH₃ and two alkanes, which it binds too weakly or not at all. In rev-vdW-DF2, 7 differences between them of over 0.2 eV (0.61 on average) were 25% off, and 100% had the right sign. So rev-vdW-DF2 missed our pass mark (0.2 eV and 25%, with differences under 50% off and 85% right in sign). Trends between faces are barely tested. No measured case had a halogen, a precursor or a large ligand, or was on Mo or a compound.", "In all 26 whole reactions that were checked against tabulated enthalpies (of metal halides, carbonyls and RuO₄), all four methods put the way from the gaseous precursor to the film too far uphill, by a mean 1.6 to 1.9 eV a molecule (47% to 57% of the mean size). Their spread doesn't show this error, and how it's shared among the steps is unknown.", "A random 75 early fragments were searched again, about three times as hard and from another seed. In rev-vdW-DF2 that found a state over 0.1 eV lower (3% of a mean formation energy) in 6 of them, by at most 0.8 eV. The larger ones among them had had about 50 to 65 starts on PET-MAD, where later ones have 112."], "first_starts_that_became_something_else_on_PET-MAD": {"Ta(CH3)2(NH3)Cl* + Cl*": 34, "Ta(CH3)(NH3)Cl2* + CH3*": 8, "Ta(CH3)2Cl2* + NH3*": 6, "Ta(CH3)(NH3)Cl* + CH3* + Cl*": 3, "others": 2}, "formation_energy_eV": {"reaction": "Ta(solid) + 2 CH4(g) + 2 HCl(g) + NH3(g) → Ta(CH3)2(NH3)Cl2* + 2 H2(g)", "rev-vdW-DF2": -4.25, "r²SCAN+rVV10": -4.79, "optB88-vdW": -4.6, "RPBE": -2.16, "range": "2.63 eV, 67% of their mean size (0.54 eV without RPBE)", "signs": "agree"}, "in_rev-vdW-DF2": {"bonded": "Ta to 1 N and 2 Ta; Cl to 2 Ta; Cl to 1 Ta", "bonds_to_the_slab_Å": {"Ta1–N(s)": [2.05], "Ta1–Ta(s)": [2.95, 3.14], "Cl10–Ta(s)": [2.51, 3.01], "Cl11–Ta(s)": [2.51]}, "own_bonds_Å": {"Ta1–C2": 2.23, "Ta1–C6": 2.2, "Ta1–Cl10": 2.65, "Ta1–Cl11": 2.55, "Ta1–N12": 2.36}, "bader_charge_e": -0.26, "bader_charges_e": {"Ta1": 1.93, "C2": -0.36, "C6": -0.44, "Cl10": -0.67, "Cl11": -0.65, "N12": -1.05}, "work_function_eV": {"clean": 4.28, "with_it": 3.37}, "d_band_centre_of_the_bonded_atoms_when_clean_eV": 0.9, "largest_move_of_a_slab_atom_Å": 0.14, "wavenumbers_cm-1": "53 66 78 90 111 119 133 147 173 175 202 213 234 247 256 266 273 282 321 450 477 535 601 612 642 660 709 1153 1170 1193 1377 1383 1397 1405 1591 1604 2868 2889 2934 2958 2978 2987 3343 3455 3459", "poses_and_their_eV_above_it_on_the_structures_mesh": [["Ta to 1 N and 4 Ta; C to 1 Ta; H to 1 Ta; Cl to 1 Ta (×2)", -0.01], ["Ta to 1 N and 2 Ta; Cl to 2 Ta; Cl to 1 Ta", 0.0], ["Ta to 1 N and 2 Ta; C to 1 Ta; H to 1 Ta; Cl to 2 Ta", 0.04], ["Ta to 1 N and 4 Ta; C to 1 Ta (×2); H to 1 Ta; Cl to 1 Ta", 0.08]], "structure_Å": "Ta1 0.00 0.00 1.61; C2 1.47 -1.23 2.75; H3 1.48 -1.04 3.83; H4 1.28 -2.31 2.60; H5 2.49 -1.03 2.38; C6 1.36 1.58 2.31; H7 1.67 1.43 3.36; H8 0.99 2.62 2.20; H9 2.29 1.51 1.71; Cl10 -1.87 1.88 1.49; Cl11 -1.58 -1.98 1.92; N12 -0.86 0.30 3.78; H13 -0.48 -0.44 4.38; H14 -1.89 0.26 3.84; H15 -0.57 1.20 4.16; Ta(s) 0.39 0.46 -1.28; Ta(s) -0.93 -2.12 -0.50; N(s) 0.84 -1.11 0.11; Ta(s) -3.09 0.42 -0.84; Ta(s) -0.85 3.01 -0.50"}, "run_times": ["a search for a fragment's poses with the learned potential PET-MAD (111 atoms): 1,112 s on 16 vCPUs (AMD EPYC).", "relaxations with a learned potential, and not DFT (111 atoms): 45 s on one shared H100.", "rev-vdW-DF2 relaxation of a slab, 6 runs (96 to 111 atoms): 72 to 529 s each on 16 vCPUs (AMD EPYC, Intel Xeon).", "rev-vdW-DF2 single point on a slab, with a search for lower electronic states, 2 runs (96 atoms): 88 to 674 s each on 16 vCPUs (AMD EPYC, Intel Xeon).", "r²SCAN+rVV10 single point on a slab, with a search for lower electronic states, 2 runs (96 to 111 atoms): 280 to 603 s each on 16 vCPUs (AMD EPYC).", "optB88-vdW single point on a slab, with a search for lower electronic states, 2 runs (96 to 111 atoms): 127 to 246 s each on 16 vCPUs (Intel Xeon).", "RPBE single point on a slab, with a search for lower electronic states, 2 runs (96 to 111 atoms): 103 to 175 s each on 16 vCPUs (Intel Xeon).", "a run of the DFT code that needed more memory, 2 runs (111 atoms): 1,071 to 1,129 s each on 16 vCPUs (Intel Xeon).", "rev-vdW-DF2 single point on a slab, with a search for lower electronic states, 2 runs (111 atoms): 497 to 1,375 s each on 32 vCPUs (AMD EPYC).", "rev-vdW-DF2 force constants of an adsorbate by finite differences in the DFT code, 3 runs (111 atoms): 1,218 to 2,509 s each on 16 vCPUs (AMD EPYC, Intel Xeon)."]}